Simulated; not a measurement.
{"material": "amorphous Si₅₉Mg₂₈Zr₈Y₅ oxynitride with 15% N", "nominal_atomic_percent": {"Mg": 10.87, "N": 9.18, "O": 52.01, "Si": 22.9, "Y": 1.94, "Zr": 3.1}, "how_its_cells_were_made": "The learned potential PET-MAD-S 1.6 cooled 6 melts of about 101 atoms (starting temperature 3600 to 4300 K) at 79 to 95 K/ps, with its pressure corrected to DFT's, to 45% of their starting temperature, and then to 300 K in a few ps. VASP, in r²SCAN+rVV10 without spin, then relaxed each glass's atoms and volume at 0 K. Springs kept the hot anions from pairing. So fast a quench leaves more disorder than a real glass has, and the composition may really crystallise or unmix.", "cell": "Number 6 of 6. One cell's values scatter about the glass's.", "atoms_in_the_cell": {"Mg": 11, "N": 10, "O": 53, "Si": 24, "Y": 2, "Zr": 3}, "structure": {"method": "A learned potential's quench, last relaxed in r²SCAN+rVV10 by our DFT code.", "cubic_cell_side_angstrom": 10.779, "positions_angstrom": {"Mg": [[0.59, 2.49, 5.51], [10.26, 5.19, 7.5], [0.84, 9.38, 1.31], [0.91, 0.38, 8.47], [5.98, 4.42, 4.21], [7.67, 3.82, 9.5], [8.33, 2.19, 4.08], [0.27, 7.83, 6.68], [1.73, 1.09, 3.23], [2.08, 6.01, 1.42], [2.44, 10.33, 5.49]], "N": [[0.41, 7.64, 2.28], [3.3, 6.87, 10.58], [2.95, 9.58, 0.81], [2.3, 9.39, 3.51], [6.3, 10.5, 4.76], [5.15, 1.21, 6.59], [2.33, 7.88, 6.47], [6.88, 7.74, 0.32], [7.76, 8.14, 4.63], [7.86, 1.52, 7.14]], "O": [[4.39, 1.19, 9.07], [9.1, 3.18, 2.31], [5.77, 10.31, 0.24], [2.01, 1.06, 10.16], [6.14, 5.76, 2.85], [0.05, 8.71, 4.82], [7.85, 5.93, 9.31], [9.21, 6.09, 3.6], [8.94, 10.62, 3.94], [9.3, 8.12, 9.84], [6.37, 3.7, 7.61], [10.38, 0.7, 10.25], [4.61, 3.27, 3.3], [3.51, 4.72, 1.46], [0.31, 5.05, 2.06], [4.93, 2.54, 0.73], [0.97, 4.14, 6.67], [0.67, 2.81, 3.5], [3.14, 9.1, 8.92], [4.47, 8.0, 2.4], [2.79, 1.99, 1.78], [8.13, 1.94, 0.0], [9.15, 6.32, 0.9], [8.46, 10.59, 9.02], [3.29, 2.96, 7.32], [9.51, 6.55, 6.21], [9.27, 10.07, 6.42], [1.94, 6.71, 4.19], [2.51, 0.46, 7.26], [0.4, 2.89, 0.75], [2.6, 5.16, 8.52], [6.99, 1.97, 2.58], [9.1, 3.75, 8.12], [4.44, 7.1, 7.99], [7.14, 4.13, 0.66], [6.57, 2.77, 5.08], [4.55, 7.07, 5.06], [9.42, 2.91, 5.53], [3.26, 5.19, 5.98], [3.17, 1.17, 4.61], [6.82, 9.75, 7.32], [0.26, 9.28, 8.12], [7.12, 5.75, 5.38], [0.6, 0.44, 1.75], [1.06, 8.35, 10.4], [6.9, 9.25, 2.54], [0.57, 0.46, 4.97], [4.48, 10.75, 2.56], [4.4, 9.44, 6.55], [8.36, 10.16, 0.77], [10.62, 1.64, 7.42], [5.15, 5.24, 9.42], [0.23, 6.72, 8.41]], "Si": [[7.69, 2.8, 1.39], [0.82, 1.34, 0.43], [8.79, 0.46, 10.43], [3.74, 1.43, 7.62], [9.3, 2.48, 7.11], [6.46, 2.37, 6.68], [8.27, 7.03, 10.48], [8.48, 6.64, 4.98], [3.77, 6.05, 9.18], [8.16, 10.66, 7.47], [10.74, 3.44, 2.22], [10.06, 6.37, 2.24], [3.02, 6.72, 5.44], [7.56, 9.68, 3.99], [2.75, 8.46, 10.37], [1.21, 8.12, 3.7], [3.53, 8.42, 7.5], [3.9, 3.19, 1.81], [10.12, 10.22, 5.04], [2.48, 4.32, 7.13], [10.77, 8.1, 9.18], [5.71, 10.37, 6.32], [3.59, 9.39, 2.37], [6.89, 9.36, 0.86]], "Y": [[5.5, 5.86, 0.77], [6.43, 5.87, 7.61]], "Zr": [[4.99, 1.33, 4.0], [5.91, 7.46, 3.7], [4.09, 0.76, 0.2]]}}, "density": {"method": "The volume that VASP's r²SCAN+rVV10 gave after the learned potential's quench.", "known_error": "It was 4% from the measured density (root mean square) in 45 oxide glasses and dense films.", "g_per_cm3": 3.16}, "thermal_conductivity": {"method": "Calculated by the harmonic theory of Allen and Feldman, in r²SCAN+rVV10 without spin, by our plane-wave PAW DFT code. That relaxed the cell's atoms again at its volume, to 0.003 eV/Å, and found its force constants by perturbation theory, at 500 eV and Γ. They were interpolated to 4×4×4 wavevectors, with the long-ranged forces of the Born charges. A mode's diffusivity sums its couplings to the others by the heat flux, and we gave that sum's delta function a Gaussian's standard deviation of 1.4 meV, which is four spacings of the lower half of the modes. The modes have Bose–Einstein statistics, and the structure is frozen at every temperature. Anharmonicity, the long free paths of sound waves, any electrons' heat and a film's interfaces are left out.", "known_error": "It usually reads low, and it failed its check on films. For about 55 bulk oxide glasses at room temperature, it gave a median 0.8 of the measured value, and 0.65 to 1.1 for eight in ten. About a quarter of those were measured as diffusivities, which we multiplied by our own heat capacities. For 19 oxide and nitride films the median was 0.8 too, but that range was 0.5 to 1.6, and it predicted the changes between one laboratory's films no better than assuming none. In–Zn and In–Ga–Zn oxides read 0.45 to 0.75, and no oxide of Hf or Zr could be checked. Other temperatures are nearly unchecked, and the cold values can be much lower still, as Si₃N₄'s was at 100 K.", "at_300_k_w_per_m_k": 1.03, "along_x_y_and_z_at_300_k_w_per_m_k": [0.974, 1.01, 1.09], "by_temperature_w_per_m_k": {"100 K": 0.476, "150 K": 0.694, "200 K": 0.845, "250 K": 0.95, "300 K": 1.03, "400 K": 1.13, "500 K": 1.19, "600 K": 1.22}}, "dielectric_response": {"method": "Perturbation theory in r²SCAN+rVV10 by our DFT code, on a shifted 2×2×2 mesh, with the ions' part from the harmonic modes at Γ. One soft mode can dominate that part in a cell.", "known_error": "These weren't themselves checked against measurements. In 356 oxide cells both constants were a median 2% above those of a method in VASP, whose static constant erred by about 25% against measured oxides. That one was 1.6 to 1.8 times too high for five of nine films with much La or Zr, and only 0.4 to 0.6 of the four highest measured constants, those of Nb₂O₅, SrTa₂O₆, LaLuO₃ and a bismuth borate.", "electronic_dielectric_constant": 2.97, "static_dielectric_constant": 8.55, "mean_born_charges_e": {"Mg": 2.1, "N": -2.21, "O": -1.87, "Si": 3.23, "Y": 3.75, "Zr": 4.38}}, "run_times": ["r²SCAN+rVV10 relaxation, perturbation theory with a field and Allen–Feldman sums in our DFT code (103 atoms): 457 s on 16 vCPUs (AMD EPYC)."]}